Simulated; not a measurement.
{"formula": "CaSiO3", "space_group": "P-1", "property": "point defect", "of": {"defect": "interstitial H"}, "method": {"name": "HSE06 supercell at one k-point, with the atoms relaxed from where r²SCAN left them after a search in PBEsol, and corrected for its size, with r²SCAN's changes of energy in a larger supercell of 180 atoms", "program": "VASP 6.6.1, with our DFT code for the band gap and the permittivities, and pydefect 0.10.1 for the correction", "known_error": "Hydrogen's levels were 0.09 eV from measured ones on average in eight semiconductors, though in wide gaps it came out deep where a shallow state is also seen; those tests had no larger supercell and no relaxation in the hybrid."}, "notes": ["Charges from +1 to −1 were calculated, in a supercell of 90 atoms whose images lie 10.5 Å apart. There, at one mean-value k-point, away from Γ, VASP relaxed 48 defect structures with PBEsol, and then, with r²SCAN, the best at each charge that the defect held. A relaxation stops, often at its first step in the second functional, once it is predicted to gain under 4 meV more in the first or 8 meV in the second, and that gain is counted. One that runs out of steps may have up to 50 meV left. The size correction (after Kumagai and Oba) uses a static permittivity of 7.9 to 9.8 by axis.", "Only its likeliest places were calculated, so a lower one may have been missed. Only the nearest neighbours are listed, so longer bonds may be left out.", "The remaining notes are on the crystal's structure and ground state.", "A real form can lie above another if it is made at high pressure or temperature. DFT can also misrank two forms, as r²SCAN puts rutile above anatase, and hcp Co above bcc.", "The gap in r²SCAN is typically 20 to 30% too narrow, by our tests."], "caution": "Some of these results are doubtful; see the notes after them.", "values": {"host_band_gap_eV": 6.6, "stable_charges": [1, -1], "transition_levels": [{"charges": "+1/-1", "above_valence_band_eV": 4.41, "below_conduction_band_eV": 2.19}]}, "structure": {"cell": {"a": 6.654, "b": 6.696, "c": 9.274, "alpha": 69.76, "beta": 83.46, "gamma": 75.98}, "sites": [["Ca", "2i", 0.074, 0.4217, 0.3353], ["Ca", "2i", 0.2378, 0.2553, 0.0006], ["Ca", "2i", 0.4098, 0.768, 0.3525], ["Si", "2i", 0.0432, 0.0218, 0.6986], ["Si", "2i", 0.2704, 0.7737, 0.9844], ["Si", "2i", 0.3929, 0.6609, 0.7063], ["O", "2i", 0.0428, 0.7306, 0.4037], ["O", "2i", 0.1282, 0.6002, 0.0602], ["O", "2i", 0.1367, 0.0044, 0.8627], ["O", "2i", 0.1394, 0.1107, 0.2641], ["O", "2i", 0.2454, 0.9011, 0.6133], ["O", "2i", 0.2677, 0.471, 0.7432], ["O", "2i", 0.3858, 0.8434, 0.0947], ["O", "2i", 0.4124, 0.3836, 0.4058], ["O", "2i", 0.4537, 0.6899, 0.8648]], "relaxed_in": "r²SCAN", "starting_structure": "a measured one from the Crystallography Open Database"}, "ground_state": {"method": "r²SCAN", "program": "our DFT code", "energy_above_hull_meV_per_atom": 14, "magnetic_order": "none"}, "notes_on_the_results": {"notes": ["VASP then relaxed the perfect cell and three of the defect's structures in HSE06, on the same lattice. The perfect cell's atoms moved by up to 0.02 Å, which gained 0.03 eV, and the defect's structures were given the same moves beforehand. The valence-band top is the perfect cell's highest level, moved by r²SCAN's step from its k-point to the true top. The gap of 6.60 eV is HSE06's by our DFT code on r²SCAN's structure, plus the 0.01 eV by which relaxing widened it at the cell's k-point.", "With r²SCAN, VASP also relaxed the states that are stable or nearly so in a larger supercell, of 180 atoms whose images lie 13.3 Å apart, and corrected them likewise. That changed their energies by −0.05 eV at +1, 0.00 eV at 0 and −0.03 eV at −1. HSE06 wasn't run in that cell, and its energies at those charges are given the same changes.", "As the Fermi level rises through the gap, the defect's charge goes from +1 to −1. (+1/−1) lies 4.41 eV above the valence-band top and 2.19 eV below the conduction-band bottom. It takes more than one electron at once (negative U), and there the charge 0 lies 1.09 eV higher.", "Counting from the valence-band top, the study from r²SCAN's energies, in HSE06's gap of 6.59 eV on r²SCAN's structure, has (+1/−1) at 4.31 eV.", "At a charge of +1, it has 1 O at 1.01 Å. At a charge of −1, it has 1 Si at 1.61 Å and 1 Ca at 2.22 Å.", "The defect's own relaxation in HSE06 gained 0.03 eV at +1, 0.01 eV at 0 and 0.01 eV at −1.", "From H₂ gas at 1000 K and 1 bar, whatever else that would form, H⁺ costs −2.16 eV with the Fermi level at the valence-band top.", "HSE06 often makes so wide a gap too narrow, by a few tenths of an eV or, in the widest, by over 2 eV, so levels may lie further from one edge or both than is given, and one just inside the true gap may be missed.", "The remaining notes are on the crystal's structure and ground state.", "The crystal lies 14 meV per atom above another structure of this formula, a measured one (COD 9005777) in space group P-1 too but with its atoms arranged differently."]}, "run_times": {"this_property": ["Our DFT code, r²SCAN single point (30 atoms, 32 k-points): 10 s on 16 vCPUs (AMD EPYC).", "Our DFT code, HSE06 single point with band energies (30 atoms, 18 k-points, bands at 6 k-points): 2.8 min on 16 vCPUs (AMD EPYC).", "Our DFT code, r²SCAN single point with band energies (30 atoms, 60 k-points, bands at 4 k-points): 13 s on 16 vCPUs (AMD EPYC).", "Our DFT code, r²SCAN DFPT Γ-point phonons, permittivity and Born charges with their ground state (30 atoms, 32 k-points, further k-points of its own for the field's response): 1.9 min on 16 vCPUs (AMD EPYC).", "pydefect, finite-size charge corrections, 50 runs: 2 to 3 s each on 4 vCPUs (AMD EPYC), summing to 1.8 min.", "Its runs, timed or not, include those on the perfect crystal, and the semilocal search for the defect's structures."]}}